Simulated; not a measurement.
{"formula": "K2YGaCl6", "space_group": "R3", "property": "electric field gradients and quadrupole couplings", "method": {"name": "r²SCAN+rVV10", "program": "dft", "known_error": "In our tests on 74 crystals, 83 quadrupole couplings of various elements lay typically 10% from the measured ones, and within 25% four times in five, though small ones can be far off."}, "notes": ["The gradients are for atoms at rest. Vzz is the tensor's principal value of largest size. A coupling is the size of eQVzz/h, for the isotope's tabulated quadrupole moment Q (Stone, IAEA, INDC(NDS)-0833, 2021). A site's number counts its element's sites in the structure's order.", "The remaining notes are on the crystal's structure and ground state.", "The gap of a halide in r²SCAN+rVV10 is typically 25 to 35% too narrow, by our tests."], "structure": {"cell": {"a": 7.576, "c": 18.361}, "sites": [["K", "3a", 0, 0, 0], ["K", "3a", 0, 0, 0.488], ["Y", "3a", 0, 0, 0.7107], ["Ga", "3a", 0, 0, 0.2187], ["Cl", "9b", 0.0136, 0.4069, 0.4529], ["Cl", "9b", 0.0772, 0.7051, 0.2894]], "relaxed_in": "r²SCAN+rVV10", "starting_structure": "a calculated one from the Alexandria database"}, "values": {"sites": {"K1": {"Vzz_1e21_V_per_m2": 1.19, "asymmetry": 0.0, "isotope": "39K", "quadrupole_coupling_size_MHz": 1.74, "highest_NQR_line_MHz": 0.869}, "K2": {"Vzz_1e21_V_per_m2": 1.02, "asymmetry": 0.0, "isotope": "39K", "quadrupole_coupling_size_MHz": 1.49, "highest_NQR_line_MHz": 0.746}, "Y": {"Vzz_1e21_V_per_m2": 0.84, "asymmetry": 0.0}, "Ga": {"Vzz_1e21_V_per_m2": 0.72, "asymmetry": 0.0, "isotope": "69Ga", "quadrupole_coupling_size_MHz": 2.96, "highest_NQR_line_MHz": 1.48}, "Cl1": {"Vzz_1e21_V_per_m2": 4.01, "asymmetry": 0.18, "Vzz_axis": "towards a neighbouring Y", "isotope": "35Cl", "quadrupole_coupling_size_MHz": 7.93, "highest_NQR_line_MHz": 3.98}, "Cl2": {"Vzz_1e21_V_per_m2": 4.39, "asymmetry": 0.01, "Vzz_axis": "at 15° to its shortest bond (to Y)", "isotope": "35Cl", "quadrupole_coupling_size_MHz": 8.67, "highest_NQR_line_MHz": 4.34}}}, "ground_state": {"method": "r²SCAN+rVV10", "program": "dft", "energy_above_hull_meV_per_atom": 98, "magnetic_order": "none"}, "notes_on_the_results": {"notes": ["By Löwdin's projections, Cl1's p orbital along the axis of Vzz holds 1.78 electrons, and the two across it 1.89 each on average; Cl2's p orbital along the axis of Vzz holds 1.77 electrons, and the two across it 1.89 each on average. These counts move charge from anions to cations, so they compare only between sites with like neighbours, and to about 0.03 electron. In our tests an imbalance of under 0.2 electron followed the gradient poorly."]}, "run_times": {"this_property": ["r²SCAN+rVV10 single point with electric field gradients (10 atoms, 5×5×5 k-mesh): 33 s on 4 vCPUs (Intel Xeon).", "r²SCAN+rVV10 single point (10 atoms, 5×5×5 k-mesh): 36 s on 4 vCPUs (Intel Xeon).", "Together these used 4.6 vCPU-minutes."]}}